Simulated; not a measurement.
{"formula": "Sc6RhAu5", "space_group": "Cmmm", "property": "optical response and colour of a metal", "method": {"name": "r²SCAN", "program": "dft", "known_error": "In our tests on 21 metals, its reflectance near 633 nm missed the measured one by 4 percentage points in the median, but by 19 to 28 in copper, TiN and AuAl₂, and in an earlier test by 38 in VN."}, "notes": ["The spectrum is that of independent particles, without local fields or spin–orbit coupling. The free electrons' damping isn't calculated, but taken as 0.1 eV. The transitions between bands are smeared by 0.1 eV, and their lifetimes, which would smooth peaks and dips, are left out.", "A reflectance is a flat surface's at normal incidence, and the colour is that of its mirror reflection in daylight. They and ε are means over polarisations. The film is free-standing and has that mean ε, and the sunlight is AM1.5G. The sphere is far smaller than the wavelength, and a value for a range is a mean over photon energy. The dip is the lowest clear local minimum from 390 to 750 nm, and its place is only rough.", "r²SCAN puts the filled d bands of Au too high, so any transitions from them begin too low, in a true metal by some tenths of an eV.", "The lowest plasmon is taken as the first energy at which ε₁ rises through zero with an ε₂ under 2, or under 5 if that zero is sharp. The strongest peak of energy loss can lie far higher. Over 8 eV ε₁ often grazes zero, so the plasmon can be many eV wide, and another zero could have counted. Its energy hasn't been tested against measurement."], "structure": {"cell": {"a": 4.753, "b": 14.306, "c": 6.687}, "sites": [["Sc", "4k", 0, 0, 0.2472], ["Sc", "8n", 0, 0.3362, 0.2438], ["Rh", "2b", 0.5, 0, 0], ["Au", "2c", 0.5, 0, 0.5], ["Au", "4i", 0, 0.1578, 0], ["Au", "4j", 0, 0.1712, 0.5]], "relaxed_in": "r²SCAN", "starting_structure": "a calculated one from the Alexandria database"}, "values": {"unscreened_plasma_energy_of_free_electrons_eV": 4.79, "least_unscreened_plasma_energy_over_polarisations_eV": 4.2, "polarisation_of_plasmon_and_onset": "along c", "lowest_plasmon_eV": 12.05, "interband_onset_eV": null, "reflectance_percent": {"450 nm": 29, "550 nm": 29, "633 nm": 51, "650 nm": 54}, "permittivity_at_633_nm": {"ε1": -3.6, "ε2": 5.7}, "dip_in_reflectance": {"wavelength_nm": 510, "reflectance_percent": 24}, "interband_ε2": {"0.5 eV": 65, "0.75 eV": 25, "1 eV": 14, "1.25 eV": 8.2, "1.5 eV": 6.4, "2 eV": 5.2, "3 eV": 7.8, "5 eV": 8.4}, "plasmonic_quality_−ε1/ε2_at_633_nm": 0.64, "colour_CIELAB": {"L*": 64, "a*": 19, "b*": 8, "C*": 20}, "sunlight_absorbed_by_an_opaque_piece_percent": 40, "daylight_through_a_10_nm_film_percent": 60, "width_of_hyperbolic_range_eV": 0.0, "absorption_of_a_small_sphere_in_water_um2_per_um3": {"400 to 700 nm": 26, "700 to 1350 nm": 8.0}, "mean_interband_ε2_from_800_to_2500_nm": 19}, "ground_state": {"method": "r²SCAN", "program": "dft", "energy_above_hull_meV_per_atom": 24, "magnetic_order": "none"}, "notes_on_the_results": {"notes": ["The free electrons' plasma energy is 4.79 eV (4.3 along a, 4.2 along b and 5.7 along c). The plasmon is given for light polarised along c, where the crystal conducts best. That polarisation's ε₁ first rises through zero at 2.24 eV, but with an ε₂ of 4.7 that is too damped to count as a plasmon. With such a loss a zero counts only if its width is under a fifth of its energy, and this one's width is 0.78 eV. The lowest zero that is sharp, or has little loss, is the plasmon at 12.05 eV.", "Up to 8 eV, the mean ε₂ of the transitions between bands has local peaks of 10 at 4.3 eV and 10 at 5.9 eV. For light polarised along c, the ε₂ of the transitions between bands is already over 1 at 0.3 eV, the lowest energy that is looked at, so no onset is given. A clear window, in which it stays under 1 just above the plasmon, is looked for only where the plasmon lies under 5 eV.", "At 633 nm, depending on the polarisation, it reflects 52% along a, 52% along b and 49% along c, a contrast of 3 points.", "Between 0.5 and 5 eV, a small sphere of it in water absorbs with its most prominent peak at 2.07 eV, where its cross-section for each volume is 40 μm² per μm³ and ε is −2.3 + 5.0i for the polarisation that absorbs most. The sphere's plasmon needs ε₁ near −3.5 and a small ε₂.", "From 5.63 eV to 5.89 eV, ε₁ is negative for one polarisation and positive for another. But to count as hyperbolic it has to be larger in size than ε₂ in both, and no such range is 0.05 eV wide. Within that stretch it comes nearest at 5.81 eV, where ε is 0.17 + 9.6i along a, −0.53 + 9.4i along b and 0.62 + 10i along c."]}, "run_times": {"this_property": ["r²SCAN single point with independent-particle optics (12 atoms, 270 k-points, 135-point k-mesh for the optics, 193 bands, k·p interpolation between the k-points): 2.4 min on 4 vCPUs (AMD EPYC)."]}}